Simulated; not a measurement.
{"formula": "HfFe4Ir", "space_group": "F-43m", "property": "orbital make-up of the electronic states", "method": {"name": "r²SCAN, with Löwdin's projections of the states", "program": "our DFT code", "known_error": "In our tests on 61 crystals, our DFT code and VASP agreed within 0.05 eV on a centre and 1 point on a share nine times in ten, but another choice of orbitals often changes a share by 10 to 60% of itself, and typically moves a centre by 0.1 eV, or by 0.3 for an early metal's d and 0.7 for a metal's p."}, "notes": ["Our DFT code projects the states on free atoms' orbitals, made orthogonal by Löwdin's method, and our own script averages over energy, so counts and shares are approximate.", "A shell's centre is the mean energy of the middle 80% of its filled states, over all its element's atoms, and its marks are the means around their 10% and 90% points. Its count includes its share of the bonds, so a formally empty shell has one too.", "Energies are from the Fermi level, and states are counted down to −12 eV, or −17 for Hf 5d. A shell may have gaps between its marks, so its centre is a mean and needn't be a level. Weight in a distant band can pull a mark far out, and the centre too.", "Densities of states are of both spins, and are converged to about 5%, except beside narrow peaks and in dips. Those at the Fermi level are averaged over about 0.1 eV, so beside a steep edge they take in its tail.", "The rest of the states lies in shells that aren't named, such as most elements' outer s, or in no orbital, as between the atoms. Most metals' empty p shells aren't projected on, so their neighbours' counts and shares take in part of that weight.", "These states are calculated without spin–orbit coupling, which would split Hf 5d and Ir 5d.", "The remaining notes are on the crystal's structure and ground state.", "r²SCAN puts the magnetic metals Cr, Fe and Co too low in energy beside many of their compounds, so one that has been made can seem unstable, most of all where that element is among its competing phases.", "The magnetic orders were compared without spin–orbit coupling, which is strong on Ir, and can change which is lowest.", "r²SCAN can give a metal moments that are too large, or that the real one lacks, and can choose the wrong order."], "values": {"filled_shells": {"Hf 5d": {"electrons_per_atom": 3.2, "centre_eV": -2.9, "lower_mark_eV": -5.4, "upper_mark_eV": -0.9}, "Fe 3d": {"electrons_per_atom": 6.7, "centre_eV": -2.72, "lower_mark_eV": -4.8, "upper_mark_eV": -1.0}, "Ir 5d": {"electrons_per_atom": 8.0, "centre_eV": -3.09, "lower_mark_eV": -5.0, "upper_mark_eV": -1.2}}, "states_at_the_fermi_level_per_eV_per_atom": 0.68, "mean_states_per_eV_per_atom_in_ranges_from_the_fermi_level": {"−1.5 to 0 eV": 0.98, "−0.3 to 0 eV": 0.66, "0 to 0.3 eV": 0.89, "0 to 1.5 eV": 0.73}, "shares_at_the_fermi_level_percent": {"Fe 3d": 55, "Ir 5d": 17, "Hf 5d": 16, "the rest": 12}, "states_at_the_fermi_level_per_eV_per_atom_of_its_element": {"Hf 5d": 0.64, "Fe 3d": 0.56, "Ir 5d": 0.7}}, "structure": {"cell": {"a": 6.864}, "sites": [["Hf", "4a", 0, 0, 0], ["Fe", "16e", 0.6245, 0.6245, 0.6245], ["Ir", "4c", 0.25, 0.25, 0.25]], "relaxed_in": "r²SCAN", "starting_structure": "a calculated one from the Alexandria database"}, "ground_state": {"method": "r²SCAN", "program": "our DFT code", "energy_above_hull_meV_per_atom": 95, "magnetic_order": "ferromagnetic"}, "notes_on_the_results": {"notes": ["Within 1.5 eV of the Fermi level the density of states, per eV and atom and averaged over about 0.1 eV, is highest (2.43) at the lower end of that range. Within 1.5 eV of the Fermi level it is lowest (0.36) at −0.60 eV."]}, "run_times": {"this_property": ["Our DFT code, r²SCAN single point with density of states (6 atoms, 9×9×9 k-mesh, 17×17×17 k-mesh for the density of states, spin-polarised): 50 s on 4 vCPUs (AMD EPYC)."]}}